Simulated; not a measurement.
{"formula": "Mn2Ru4GaGe", "space_group": "R-3m", "property": "relaxed structure and formation energy", "method": {"name": "r²SCAN", "program": "dft", "known_error": "On magnetic metals in our tests, it missed measured formation enthalpies by 0.08 eV per atom and volumes by 2% on average. Its competing phases and elements may have used one too. Put on one zero, their energies agreed within 0.13 meV per atom in nine of ten, but about one magnetic run in fifty ended in another state."}, "notes": ["A learned potential took the relaxation's first steps, and DFT finished it. No distortion of lower symmetry was looked for, except any that an order of spins or orbitals brings, so the crystal may be unstable against one.", "The hull is built from a list of measured and predicted phases of these elements, in the same method. Most of those were relaxed by a learned potential and then loosely by DFT, which in a few left the potential's cell as it was.", "In our tests the cohesive energies of 22 transition metals missed by 0.4 eV per atom on average, and a compound carries its elements' errors in proportion.", "The states at the Fermi level are averaged over about 0.1 eV.", "A label such as Ru1 counts that element's sites, in the structure's order.", "Our list of phases has no other structure of this formula, so none was compared.", "r²SCAN can give a metal moments that are too large, or that the real one lacks, and can choose the wrong order."], "structure": {"cell": {"a": 4.22, "c": 20.633}, "sites": [["Mn", "6c", 0, 0, 0.2514], ["Ru", "6c", 0, 0, 0.1263], ["Ru", "6c", 0, 0, 0.3761], ["Ga", "3a", 0, 0, 0], ["Ge", "3b", 0, 0, 0.5]], "relaxed_in": "r²SCAN", "before_relaxation": {"source": "a calculated one, made by putting other elements into a structure from the Materials Project or the Crystallography Open Database and relaxing it with the learned potential PET-OMat", "space_group": "R-3m", "cell": {"a": 4.239, "c": 20.765}, "sites": [["Mn", "6c", 0, 0, 0.2512], ["Ru", "6c", 0, 0, 0.1262], ["Ru", "6c", 0, 0, 0.3762], ["Ga", "3a", 0, 0, 0], ["Ge", "3b", 0, 0, 0.5]]}}, "values": {"formation_energy_eV_per_atom": -0.356, "energy_above_hull_meV_per_atom": 0, "cohesive_energy_eV_per_atom": 5.15, "band_gap_eV": 0.0, "states_at_fermi_level_per_eV_per_atom": 0.53, "unenhanced_sommerfeld_coefficient_mJ_per_K2_per_mol_of_atoms": 1.26, "density_g_per_cm3": 10.28, "volume_Å3_per_atom": 13.26, "magnetic_order": "antiferromagnetic", "kind_of_order_is_decided_in_this_method": true, "net_moment_μB_per_formula_unit": 0.0, "dimensions_of_bonding": 3, "is_polar": false, "nearest_neighbours_Å": {"Ru–Ge": 2.56, "Mn–Ru": 2.57, "Ru–Ga": 2.59}, "neighbours": {"Mn": "8 Ru (4 at 2.57, 1 at 2.58 and 3 at 2.60 Å), 3 Ga at 2.97 Å and 3 Ge at 3.00 Å", "Ru1": "3 Ge at 2.58 Å, 4 Mn (1 at 2.58 and 3 at 2.60 Å), 1 Ga at 2.61 Å and 6 Ru (3 at 2.95 and 3 at 2.98 Å)", "Ru2": "1 Ge at 2.56 Å, 4 Mn at 2.57 Å, 3 Ga at 2.59 Å and 6 Ru (3 at 2.98 and 3 at 3.01 Å)", "Ga": "8 Ru (6 at 2.59 and 2 at 2.61 Å) and 6 Mn at 2.97 Å", "Ge": "8 Ru (2 at 2.56 and 6 at 2.58 Å) and 6 Mn at 3.00 Å"}, "lowest_mixture_of_other_formulas": [{"formula": "Ru2MnGa", "space_group": "Fm-3m", "share_of_atoms": 0.5, "formation_energy_eV_per_atom": -0.337, "structure_is_from": "the Materials Project"}, {"formula": "Ru2MnGe", "space_group": "Fm-3m", "share_of_atoms": 0.5, "formation_energy_eV_per_atom": -0.352, "structure_is_from": "the Materials Project"}], "energy_above_that_mixture_meV_per_atom": -11}, "notes_on_the_results": {"notes": ["The formation energy is relative to antiferromagnetic δ-Mn (lower in r²SCAN than its usual form), hcp Ru, α-Ga and diamond Ge.", "The relaxed crystal is itself among the listed phases, one from our own calculations."]}, "run_times": {"relaxation_and_ground_state": ["r²SCAN single point, 12 runs (spin-polarised): from 5 s (8 atoms, 108 k-points) to 68 s (16 atoms, 256 k-points, light settings) on 4 vCPUs, summing to 5.7 min.", "r²SCAN relaxation, 2 runs (8 atoms, spin-polarised, 4 steps): 18 s (392 k-points) and 60 s (864 k-points) on 4 vCPUs (Intel Xeon 6975P-C).", "r²SCAN single point with band energies (8 atoms, 864 k-points, bands at 213 k-points, spin-polarised): 82 s on 4 vCPUs (Intel Xeon 6975P-C).", "Together these used 33 vCPU-minutes."]}}